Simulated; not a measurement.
{"formula": "CdSnP2", "space_group": "I-42d", "property": "point defect", "of": {"defect": "Sn vacancy"}, "method": {"name": "HSE06 supercell at one k-point, with the atoms held where r²SCAN+rVV10 left them after a search in PBEsol, and corrected for its size", "program": "VASP 6.6.1, with our DFT code for the band gap and the permittivities, and pydefect 0.10.1 for the correction", "known_error": "This sort of defect wasn't checked systematically, but donors' levels deeper than 0.1 eV were 0.3 eV from measured ones on average, and anion vacancies' 0.5 eV."}, "notes": ["Charges from +2 to −4 were calculated, in a supercell of 48 atoms whose images lie 11.0 Å apart. There, at one mean-value k-point, away from Γ, VASP relaxed 41 defect structures with PBEsol, and then, with r²SCAN+rVV10, the best at each charge that the defect held. A relaxation stops, often at its first step in the second functional, once it is predicted to gain under 4 meV more in the first or 8 meV in the second, and that gain is counted. One that runs out of steps may have up to 50 meV left. The size correction (after Kumagai and Oba) uses a static permittivity of 13.2 to 13.4 by axis.", "VASP then ran HSE06 on four of the defect's structures and on the perfect cell, with the atoms held. Those are the states that were stable in r²SCAN or might become so, and the hybrid hasn't tested any other charge. The valence-band top is the perfect cell's highest level, moved by r²SCAN's step from its k-point to the true top, and the gap of 1.2 eV is HSE06's by our DFT code. These values leave out spin–orbit coupling, which hardly changes the ground state's gap."], "caution": "Some of these results are doubtful; see the notes after them.", "structure": {"cell": {"a": 5.91, "c": 11.553}, "sites": [["Cd", "4a", 0, 0, 0], ["Sn", "4b", 0, 0, 0.5], ["P", "8d", 0.2571, 0.25, 0.125]], "relaxed_in": "r²SCAN+rVV10", "starting_structure": "a calculated one from the Materials Project"}, "values": {"host_band_gap_eV": 1.2, "stable_charges": [2, 1, 0], "transition_levels": [{"charges": "+2/+1", "above_valence_band_eV": 0.25, "below_conduction_band_eV": 0.95}, {"charges": "+1/0", "above_valence_band_eV": 0.29, "below_conduction_band_eV": 0.91}]}, "ground_state": {"method": "r²SCAN+rVV10", "program": "our DFT code", "energy_above_hull_meV_per_atom": 0, "magnetic_order": "none"}, "notes_on_the_results": {"notes": ["As the Fermi level rises through the gap, the defect's charge goes from +2 to +1, then 0. (+2/+1) lies 0.25 eV above the valence-band top and 0.95 eV below the conduction-band bottom. (+1/0) lies 0.29 eV above the valence-band top and 0.91 eV below the conduction-band bottom. No negative state was found to be stable in the gap.", "Counting from the valence-band top, the study from r²SCAN+rVV10's energies, in the same gap, has (+2/+1) at 0.08 eV; (+1/0) at 0.30 eV.", "At a charge of 0, one P atom nearby moves 2.5 Å, into the empty site, and then has 3 P at 2.22 to 2.25 Å. At a charge of +1, with one unpaired electron and 45% of the atoms' spin on one Sn and one P, one P atom nearby moves 2.5 Å, into the empty site, and then has 3 P at 2.20 to 2.26 Å. At a charge of +2, one P atom nearby moves 2.5 Å, into the empty site, and then has 3 P at 2.22 to 2.25 Å.", "At a charge of −2 or above, the vacancy's holes can bond the anions around it in many ways. So further starting structures brought those anions together, or moved one towards the empty site. The most promising new structures, if any, were also relaxed in r²SCAN+rVV10, and count where it finds them clearly lower. A still lower one isn't ruled out. That near the valence-band top, and at so high a charge, (+2/+1) may not lie in the gap at all, given the error of the correction for the cell's size.", "At a charge of 0, +1 and +2 it has in effect become P on Sn's site beside a vacancy of P. No barrier to that change was calculated, so a plain vacancy may persist, with other levels. Only the nearest neighbours are listed, so longer bonds may be left out.", "The charge +1 is stable by only 0.02 eV, which is within this method's error, so it may not be stable at all.", "The remaining notes are on the crystal's structure and ground state.", "At its size, the gap in r²SCAN+rVV10 is typically 20 to 40% too narrow, by our tests, and can be under half the real one."]}, "run_times": {"this_property": ["Our DFT code, r²SCAN single point, 2 runs (8 atoms): 8 s (75 k-points) and 13 s (200 k-points) on 4 vCPUs (AMD EPYC).", "Our DFT code, r²SCAN single point with band energies, 3 runs (8 atoms): from 8 s (5×5×5 k-mesh, bands at 4 k-points) to 20 s (147 k-points, bands at 70 k-points) on 4 vCPUs (AMD EPYC), summing to 37 s.", "Our DFT code, HSE06 single point (8 atoms, 75 k-points): 27 s on 16 vCPUs (AMD EPYC).", "Our DFT code, r²SCAN DFPT Γ-point phonons, permittivity and Born charges with their ground state (8 atoms, 147 k-points, further k-points of its own for the field's response): 46 s on 16 vCPUs (AMD EPYC).", "pydefect, finite-size charge corrections, 43 runs: 2 to 3 s each on 4 vCPUs (AMD EPYC), summing to 1.7 min.", "Its runs, timed or not, include those on the perfect crystal, and the semilocal search for the defect's structures."]}}